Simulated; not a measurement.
{"formula": "Ta5Al3C", "space_group": "P6_3/mcm", "property": "electron–phonon coupling and superconductivity", "method": {"name": "Harmonic phonons and their coupling to the electrons by linear response in r²SCAN, without spin–orbit coupling, and then the isotropic Eliashberg equations, with an assumed μ* of 0.13, the conventional value (arXiv:cond-mat/9604124), which we take at the phonons' root mean square energy", "program": "dft", "known_error": "In our tests on 39 superconductors it gave 0.3 to 5.5 times the measured transition temperature, and typically 1.3 times, on 20 its λ was typically 1.5 times the value inferred from experiment, and a few metals that hardly superconduct, or don't, got transitions of up to 12 K."}, "notes": ["The mesh of phonons stands for a supercell 16 Å wide. The electrons' smearing of 0.4 eV, with which the phonons were calculated, can hide a weak charge-density wave. For the sums over the Fermi surface, the phonons and their coupling were interpolated onto a much denser mesh.", "Spin–orbit coupling is left out, which may matter with Ta.", "A transition temperature of zero means that none was found down to 0.1 K.", "Our own script gets the gap at 0 K, which is Δ and not 2Δ, from the isotropic transition by Mitrović's fit, the coherence length from that gap, and the penetration depth from λ and the plasma energy, as means over directions for a crystal without defects."], "caution": "Some of these results are doubtful; see the notes after them.", "structure": {"cell": {"a": 7.762, "c": 5.315}, "sites": [["Ta", "4d", "1/3", "2/3", 0], ["Ta", "6g", 0.2323, 0, 0.25], ["Al", "6g", 0.5914, 0, 0.25], ["C", "2b", 0, 0, 0]], "relaxed_in": "r²SCAN", "starting_structure": "a calculated one from the Materials Project"}, "values": {"electron_phonon_coupling_lambda": 0.37, "lambda_by_the_element_that_moves": {"Ta": 0.3, "Al": 0.04, "C": 0.03}, "three_lowest_branches_share_of_lambda_percent": 14, "most_strongly_coupled_share_of_the_zone_that_gives_half_of_lambda_percent": 44, "superconducting_temperature_K": 0.15, "superconducting_temperature_at_other_mu_star_K": {"0.10": 0.41, "0.16": 0}, "superconducting_temperature_anisotropic_K": 0.19, "superconducting_temperature_by_mcmillans_formula_K": 0.16, "superconducting_temperature_by_allen_and_dynes_formula_K": 0.17, "superconducting_gap_meV": 0.023, "london_penetration_depth_nm": 79, "coherence_length_nm": 2700, "sommerfeld_coefficient_with_phonon_enhancement_mJ_per_K2_per_mol_of_formula_units": 8.6, "states_of_both_spins_at_fermi_level_per_eV_per_atom": 0.3, "plasma_energy_eV": 2.9, "root_mean_square_fermi_speed_1e6_m_per_s": 0.41, "coupling_weighted_logarithmic_mean_phonon_energy_meV": 16, "coupling_weighted_root_mean_square_phonon_energy_meV": 25, "lambda_times_mean_square_phonon_energy_meV2": 230, "phonon_energy_below_which_half_of_lambda_lies_meV": 14, "highest_phonon_energy_meV": 90}, "ground_state": {"method": "r²SCAN", "program": "dft", "energy_above_hull_meV_per_atom": 42, "magnetic_order": "none"}, "notes_on_the_results": {"notes": ["The anisotropic transition temperature is from equations that let the gap vary over the Fermi surface, and follow the density of states away from the Fermi level. At a quarter of that temperature, the middle 90% of the states at the Fermi level have gaps of 0.016 to 0.034 meV, a spread of 71% of their mean. With a transition under 1 K, that spread is unsure, and isn't among the values.", "With an eighth of the points on the mesh for the Fermi surface, λ comes out within 1%, and the transition within 0.1 K. The full mesh's density of states is within 3% of the converged one. The phonons' own mesh wasn't refined. At q = (0, 0, 0.5) and q = (0.5, 0, 0.5) in the reciprocal axes of the cell that is given, where a distortion would double the primitive cell, the phonons are merely interpolated, so an instability there could be missed."]}, "run_times": {"this_property": ["r²SCAN single point (18 atoms, 45 k-points): 9 s on 4 vCPUs (Intel Xeon).", "r²SCAN single point (18 atoms, 490 k-points): 8 s on 16 vCPUs (AMD EPYC).", "r²SCAN relaxation (18 atoms, 175 k-points, 2 steps): 12 s on 16 vCPUs (Intel Xeon).", "r²SCAN DFPT electron–phonon coupling with its ground state, Boltzmann resistivity and Eliashberg equations (18 atoms, 96 k-points, 12-point q-mesh, 2,592-point fine k- and q-mesh): 16 min on 60 vCPUs (Intel Xeon).", "Together these used 16 vCPU-hours."]}}